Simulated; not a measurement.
{"material": "amorphous SiO₂/largely crystalline HfO₂ with an oxide layer of 75% Dy and 25% Zr", "family": "dipole layers between amorphous silica and largely crystalline hafnia", "design": {"dopant": "Dy", "codopant": "Zr", "share": 25}, "added_cations_1e14_per_cm2": {"Dy": 5.44, "Zr": 1.81}, "method": "Learned potentials made this structure. NEP89 quenched the two films, and PET-MAD relaxed them, and then, with every mass set to 25 u, melted the middle of the stack at 5000 K, held it at 3200 K for 4.5 ps, cooled it to 1400 K in 9 ps and then to 100 K, and relaxed it. r²SCAN in our DFT code at 500 eV (PAW, Γ point, dipole correction) then relaxed it for up to 12 steps, towards 0.12 eV/Å. Atoms tagged 0 stayed where the potentials put them, and those tagged 2 moved as one body. The undoped stacks' and crystalline oxides' values were calculated beforehand in our DFT code, with the same PAW files. A threshold shift is the vacuum step of a blank, which is the same stack with a layer of HfO₂, less this stack's. The learned potential is poor for open 4f shells, so it melted Y in place of Dy, and only the DFT relaxation tells the two apart. There Dy is trivalent, with its 4f electrons held in the core, so their levels are left out of the gap.", "check_against_measurements": "This method missed its check: for six elements, differences between mean shifts were 0.32 V off, where 0.25 was allowed and predicting no change gives 0.44. That supports a large change's direction, and not its size. The other quantities are unchecked. Measured with Dy alone, in other stacks: about −0.25 V from a 1 nm cap, of which an unknown share reached the interface (Van Elshocht et al., Journal of Vacuum Science and Technology B 27, 209, 2009). No measured shift was compared for Zr.", "limits": "There is no silicon channel, gate metal or fixed charge, and the layer was put at the interface by hand. The potentials have no explicit long-range electrostatics. PET-MAD's energies favour large dipoles more than r²SCAN's do, so it probably exaggerates differences between layers. The slab's free faces can set its gap. The melt's height is fixed by an assumed volume for each oxide, which the added thickness mostly repeats.", "note": "This is one small glass. Its step scatters from glass to glass by 0.6 to 1.2 V, depending on the layer, so only the mean of many is a prediction. A state's shares are as our DFT code divides it among the atoms, and another division would give other shares.", "caution": "Some of these results are doubtful; see the notes after them.", "zero_of_the_shifts": "The blank only adds HfO₂ to HfO₂, which should shift nothing, yet its vacuum step lies 0.26 ± 0.05 V from that of the stack with no layer, for an unknown cause. So the zero of these shifts is unsure by about that much, and those from the blank were mostly more negative than the measured ones.", "threshold_shift_of_all_cells_V": {"mean": -0.361, "standard_error": 0.074, "cells": 127, "mean_from_the_stack_with_no_layer": -0.1}, "r2SCAN": {"vacuum_step_hafnia_less_silica_eV": -1.664, "slab_gap_eV": 4.072, "highest_filled_state_shares": {"O": 0.93, "Si": 0.0, "Hf": 0.04, "Dy": 0.01, "Zr": 0.01}, "lowest_empty_state_shares": {"O": 0.41, "Si": 0.0, "Hf": 0.57, "Dy": 0.02, "Zr": 0.0}, "threshold_shift_V": 0.562, "largest_force_left_eV_per_angstrom": 0.054, "dopants": {"Dy": {"effective_coordination_number": 5.63, "oxygen_bond_angstrom": 2.285, "share_of_its_oxygens_on_Si": 0.39, "share_of_its_oxygens_on_Hf": 0.74}, "Zr": {"effective_coordination_number": 4.29, "oxygen_bond_angstrom": 2.025, "share_of_its_oxygens_on_Si": 0.67, "share_of_its_oxygens_on_Hf": 0.56}}, "Si_O_Si_bridges": 39, "oxygens_on_one_Si": 18, "O_O_bonds": 0}, "structure_from_the_learned_potentials": {"cell_angstrom": [10.5, 10.5, 29.0], "elements": "O Si O Si O O Si Si O Si O Si O O O O Si O O O O Si Si O O O Si O O O O O Si O O O O Si O O O O Si O O Si Si Si O O O Si O O Si O O O O O O Si Si O O O O O Si Si Si Si O O O O O Hf O Hf O Hf O O O O Hf O O O Hf O O O Hf Hf O O O O O Hf O O O Hf O O O O O Hf Hf Hf Hf Hf Hf O O Hf O O O O Hf Hf O Hf O O Hf O Hf O O O O Hf Hf Hf O O O O O O O O O O Dy O Dy O Dy O O Zr Dy O Dy O Zr O Dy", "tags": "110001111000001110101000011001101010100010010100000011001001111111111100121211121111221212211211111221221222122112122122212212122222111122121211111111111111111111111", "positions_angstrom": [[8.502, 10.44, 11.973], [6.763, 2.681, 11.208], [5.775, 4.204, 5.543], [0.482, 7.724, 6.186], [7.397, 4.171, 7.553], [2.904, 3.871, 10.012], [5.54, 10.41, 10.75], [1.49, 8.417, 12.281], [6.086, 3.688, 12.2], [7.151, 4.893, 6.106], [1.87, 5.605, 8.421], [2.647, 4.184, 8.432], [4.549, 8.046, 6.444], [10.038, 4.964, 7.417], [6.748, 2.762, 9.599], [6.028, 6.169, 11.217], [5.92, 6.991, 9.894], [0.224, 9.252, 5.642], [7.386, 7.77, 9.825], [6.677, 8.81, 7.557], [5.997, 1.237, 11.578], [1.114, 0.074, 6.094], [10.056, 5.0, 5.786], [2.691, 8.866, 8.347], [0.391, 0.531, 7.462], [2.887, 2.942, 12.464], [2.698, 4.308, 11.587], [0.072, 7.45, 7.762], [1.223, 1.496, 5.313], [10.202, 5.96, 9.933], [10.41, 1.635, 12.568], [8.544, 4.627, 5.282], [3.334, 8.966, 9.82], [0.797, 4.043, 5.306], [2.811, 0.942, 14.335], [3.434, 2.932, 5.597], [6.71, 10.258, 9.649], [5.918, 7.465, 7.075], [4.088, 4.281, 7.696], [10.306, 6.548, 5.304], [2.767, 8.202, 13.316], [8.363, 1.619, 7.647], [0.286, 5.98, 8.442], [1.066, 4.567, 11.761], [2.669, 10.062, 6.148], [7.314, 7.318, 15.15], [9.507, 0.617, 8.27], [7.537, 9.067, 8.902], [5.611, 6.534, 8.367], [2.092, 7.518, 6.134], [8.942, 9.605, 8.374], [4.738, 3.371, 6.5], [8.364, 2.521, 11.551], [9.807, 1.062, 9.846], [7.131, 2.637, 8.037], [1.788, 3.089, 7.559], [9.221, 5.166, 12.327], [5.706, 2.26, 7.27], [6.842, 6.506, 6.138], [6.464, 6.06, 14.527], [4.065, 10.408, 10.085], [9.344, 1.203, 11.406], [2.658, 8.319, 15.002], [4.528, 7.906, 10.16], [3.51, 5.538, 12.203], [0.529, 7.134, 12.171], [5.617, 9.362, 12.016], [2.119, 8.73, 10.835], [2.649, 2.544, 14.008], [10.464, 5.761, 11.523], [1.808, 2.898, 5.922], [3.081, 8.616, 6.782], [4.217, 8.589, 15.357], [2.025, 8.864, 23.714], [8.784, 2.452, 19.719], [5.525, 8.862, 23.71], [5.542, 10.442, 20.026], [0.235, 6.733, 19.486], [9.152, 5.335, 20.069], [3.776, 2.464, 23.276], [0.612, 2.896, 18.742], [0.059, 1.178, 19.574], [3.347, 7.939, 17.744], [0.435, 7.878, 17.61], [3.778, 3.934, 21.885], [7.277, 3.933, 21.894], [0.174, 6.451, 15.949], [2.034, 6.421, 23.659], [3.789, 3.255, 14.93], [0.275, 3.937, 21.898], [7.275, 2.46, 23.281], [2.04, 0.329, 19.933], [2.019, 6.88, 15.401], [9.025, 6.42, 23.666], [1.9, 9.262, 18.254], [3.984, 1.143, 19.508], [4.056, 5.195, 17.841], [8.841, 7.698, 19.105], [1.742, 8.065, 19.842], [2.029, 3.613, 23.706], [7.279, 1.208, 21.695], [5.141, 8.786, 17.23], [3.784, 6.462, 21.7], [0.268, 1.211, 21.7], [5.575, 5.234, 20.051], [5.528, 5.051, 22.182], [0.273, 9.182, 21.9], [7.278, 6.46, 21.704], [7.371, 4.976, 18.163], [3.774, 9.182, 21.894], [9.023, 3.611, 23.714], [5.55, 3.971, 18.23], [9.247, 3.92, 18.438], [3.777, 7.713, 23.287], [0.627, 0.456, 14.326], [0.275, 7.716, 23.294], [9.025, 5.052, 22.19], [3.654, 2.562, 18.065], [5.527, 1.168, 23.646], [7.276, 7.712, 23.29], [3.774, 1.207, 21.694], [9.004, 10.401, 20.125], [7.278, 9.18, 21.896], [5.527, 6.418, 23.66], [7.735, 1.576, 16.02], [0.274, 2.464, 23.284], [5.765, 2.396, 19.471], [5.526, 10.296, 22.177], [0.277, 6.463, 21.708], [9.023, 8.864, 23.718], [2.024, 10.3, 22.183], [5.523, 3.61, 23.707], [7.253, 6.506, 19.555], [0.151, 5.377, 17.725], [5.974, 0.004, 16.662], [1.906, 5.348, 19.824], [2.024, 1.172, 23.651], [9.024, 10.3, 22.184], [7.317, 1.021, 19.601], [2.028, 5.053, 22.184], [5.783, 7.769, 19.001], [9.022, 1.169, 23.657], [8.045, 0.547, 17.802], [3.654, 10.438, 17.87], [6.273, 1.234, 14.412], [9.214, 0.336, 15.142], [7.041, 8.498, 14.062], [0.27, 10.486, 17.977], [6.804, 7.793, 16.615], [1.589, 9.459, 15.526], [2.146, 4.176, 17.923], [1.064, 2.614, 14.499], [4.94, 7.088, 12.75], [10.409, 4.91, 14.869], [4.38, 1.301, 16.059], [6.065, 2.909, 16.522], [0.662, 9.638, 12.883], [9.776, 3.605, 13.499], [6.042, 3.838, 14.293], [8.946, 7.385, 15.511], [3.793, 6.704, 19.491], [8.132, 3.061, 14.402], [6.994, 10.292, 13.243], [8.906, 2.912, 16.858], [9.042, 9.119, 17.396]]}, "structure_after_r2SCAN": {"cell_angstrom": [10.5, 10.5, 29.0], "elements": "O Si O Si O O Si Si O Si O Si O O O O Si O O O O Si Si O O O Si O O O O O Si O O O O Si O O O O Si O O Si Si Si O O O Si O O Si O O O O O O Si Si O O O O O Si Si Si Si O O O O O Hf O Hf O Hf O O O O Hf O O O Hf O O O Hf Hf O O O O O Hf O O O Hf O O O O O Hf Hf Hf Hf Hf Hf O O Hf O O O O Hf Hf O Hf O O Hf O Hf O O O O Hf Hf Hf O O O O O O O O O O Dy O Dy O Dy O O Zr Dy O Dy O Zr O Dy", "tags": "110001111000001110101000011001101010100010010100000011001001111111111100121211121111221212211211111221221222122112122122212212122222111122121211111111111111111111111", "positions_angstrom": [[8.553, 10.257, 11.82], [6.803, 2.596, 11.202], [5.775, 4.204, 5.543], [0.482, 7.724, 6.186], [7.397, 4.171, 7.553], [2.926, 3.831, 9.992], [5.507, 10.366, 10.74], [1.514, 8.243, 12.241], [6.14, 3.63, 12.172], [7.151, 4.893, 6.106], [1.87, 5.605, 8.421], [2.647, 4.184, 8.432], [4.549, 8.046, 6.444], [10.038, 4.964, 7.417], [6.8, 2.738, 9.604], [6.047, 6.114, 11.181], [5.921, 6.978, 9.888], [0.224, 9.252, 5.642], [7.379, 7.774, 9.827], [6.677, 8.81, 7.557], [6.007, 1.176, 11.555], [1.114, 0.074, 6.094], [10.056, 5.0, 5.786], [2.691, 8.866, 8.347], [0.391, 0.531, 7.462], [2.909, 2.803, 12.404], [2.726, 4.202, 11.577], [0.072, 7.45, 7.762], [1.223, 1.496, 5.313], [10.206, 5.899, 9.935], [10.456, 1.433, 12.543], [8.544, 4.627, 5.282], [3.313, 8.911, 9.825], [0.797, 4.043, 5.306], [2.907, 0.745, 14.209], [3.434, 2.932, 5.597], [6.656, 10.241, 9.613], [5.918, 7.465, 7.075], [4.088, 4.281, 7.696], [10.306, 6.548, 5.304], [2.836, 8.046, 13.21], [8.363, 1.619, 7.647], [0.286, 5.98, 8.442], [1.085, 4.428, 11.73], [2.669, 10.062, 6.148], [7.45, 7.118, 14.976], [9.507, 0.617, 8.27], [7.537, 9.067, 8.902], [5.611, 6.534, 8.367], [2.092, 7.518, 6.134], [8.942, 9.605, 8.374], [4.738, 3.371, 6.5], [8.393, 2.365, 11.572], [9.863, 1.054, 9.82], [7.131, 2.637, 8.037], [1.788, 3.089, 7.559], [9.236, 4.99, 12.299], [5.706, 2.26, 7.27], [6.842, 6.506, 6.138], [6.55, 5.853, 14.473], [4.008, 10.362, 10.135], [9.384, 1.064, 11.368], [2.799, 8.052, 14.892], [4.511, 7.862, 10.154], [3.544, 5.405, 12.229], [0.557, 6.957, 12.203], [5.623, 9.281, 11.975], [2.062, 8.604, 10.781], [2.709, 2.352, 13.934], [10.474, 5.615, 11.509], [1.808, 2.898, 5.922], [3.081, 8.616, 6.782], [4.403, 8.177, 15.143], [2.119, 8.537, 23.497], [8.883, 2.154, 19.514], [5.619, 8.535, 23.493], [5.636, 10.119, 19.802], [0.341, 6.438, 19.284], [9.239, 5.031, 19.871], [3.87, 2.138, 23.059], [0.725, 2.616, 18.554], [0.152, 0.89, 19.353], [3.455, 7.676, 17.517], [0.505, 7.613, 17.41], [3.872, 3.607, 21.668], [7.372, 3.606, 21.677], [0.278, 6.22, 15.777], [2.128, 6.094, 23.442], [3.832, 3.065, 14.876], [0.369, 3.61, 21.68], [7.369, 2.133, 23.064], [2.131, 0.012, 19.708], [2.123, 6.616, 15.229], [9.119, 6.093, 23.448], [1.991, 8.998, 18.0], [4.08, 0.833, 19.311], [4.15, 4.915, 17.646], [8.936, 7.387, 18.919], [1.853, 7.764, 19.597], [2.123, 3.286, 23.489], [7.373, 0.881, 21.478], [5.259, 8.517, 17.05], [3.878, 6.135, 21.483], [0.362, 0.884, 21.482], [5.66, 4.932, 19.851], [5.622, 4.724, 21.965], [0.367, 8.856, 21.683], [7.372, 6.134, 21.486], [7.459, 4.667, 17.968], [3.868, 8.855, 21.676], [9.117, 3.285, 23.497], [5.619, 3.681, 18.092], [9.361, 3.63, 18.245], [3.871, 7.386, 23.07], [0.708, 0.255, 14.303], [0.369, 7.389, 23.077], [9.119, 4.726, 21.973], [3.744, 2.282, 17.905], [5.621, 0.842, 23.429], [7.37, 7.386, 23.073], [3.868, 0.88, 21.477], [9.104, 10.093, 19.904], [7.372, 8.853, 21.679], [5.621, 6.091, 23.443], [7.799, 1.305, 15.874], [0.368, 2.138, 23.067], [5.846, 2.088, 19.309], [5.62, 9.969, 21.96], [0.372, 6.136, 21.491], [9.117, 8.537, 23.501], [2.118, 9.973, 21.966], [5.617, 3.283, 23.49], [7.357, 6.191, 19.349], [0.241, 5.111, 17.541], [6.068, -0.264, 16.446], [2.006, 5.04, 19.588], [2.118, 0.846, 23.434], [9.118, 9.973, 21.967], [7.41, 0.733, 19.409], [2.122, 4.726, 21.967], [5.881, 7.442, 18.772], [9.116, 0.842, 23.44], [8.116, 0.256, 17.626], [3.778, 10.159, 17.656], [6.335, 1.029, 14.28], [9.259, 0.058, 14.998], [7.115, 8.24, 13.852], [0.355, 10.232, 17.735], [7.029, 7.663, 16.45], [1.818, 9.227, 15.506], [2.236, 3.887, 17.652], [1.135, 2.381, 14.466], [5.003, 6.959, 12.78], [10.492, 4.629, 14.8], [4.469, 1.066, 15.904], [6.15, 2.632, 16.398], [0.688, 9.432, 12.903], [9.816, 3.394, 13.416], [6.1, 3.668, 14.262], [9.083, 7.153, 15.265], [3.865, 6.419, 19.271], [8.171, 2.863, 14.322], [7.085, 10.09, 13.139], [9.037, 2.585, 16.699], [9.095, 8.829, 17.23]]}, "notes_on_the_results": {"known_limit": "Where our DFT code holds a lanthanide's 4f shell in the core, it uses pslibrary's PAW files with an added f projector. That projector was set by agreement with VASP, so a repeat in VASP isn't wholly independent. "}, "run_times": ["melt and quench of 2 cells with the learned potential PET-MAD, 64 runs (165 atoms): 3,005 to 5,240 s each on 4 vCPUs (AMD EPYC).", "r²SCAN relaxation in our DFT code, 128 runs (165 atoms): 149 to 958 s each on 16 vCPUs (AMD EPYC, Intel Xeon).", "HSE06 single point in our DFT code, 4 runs (165 atoms): 611 to 1,019 s each on 16 vCPUs (AMD EPYC, Intel Xeon)."]}